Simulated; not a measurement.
{"material": "amorphous SiO₂/largely crystalline HfO₂ with an oxide layer of Rb, at 10.9×10¹⁴ cations/cm²", "family": "thinner and thicker dipole layers between amorphous silica and largely crystalline hafnia", "design": {"dopant": "Rb", "codopant": null, "share": 50, "cations": 12}, "added_cations_1e14_per_cm2": {"Rb": 10.88}, "method": "Learned potentials made this structure. NEP89 quenched the two films, and PET-MAD relaxed them, and then, with every mass set to 25 u, melted the middle of the stack at 5000 K, held it at 3200 K for 4.5 ps, cooled it to 1400 K in 9 ps and then to 100 K, and relaxed it. r²SCAN at 500 eV (PAW, Γ point, dipole correction) then relaxed it for up to 12 steps, towards 0.12 eV/Å. Atoms tagged 0 stayed where the potentials put them, and those tagged 2 moved as one body. The undoped stacks' and crystalline oxides' values were calculated beforehand in the DFT code, with the same PAW files. A threshold shift is the vacuum step of a blank, which is the same stack with a layer of HfO₂, less this stack's. The blank's layer has as many cations as this one. What HSE06 adds to the blank is taken from a blank with eight. No cell was tested for whether bonds still join the silica to the hafnia.", "check_against_measurements": "At this dose the method failed its check. With La, Al and Y, mean shifts from the blank were 0.37 V off, where predicting no shift gives 0.29, though the three came out in the measured order. From the stack with no layer, which wasn't the check's zero, they were 0.20 V off. The measured values were interpolated or scaled from other doses, and the other elements and quantities are unchecked at this one. No measured shift was compared for Rb.", "limits": "There is no silicon channel, gate metal or fixed charge, and the layer was put at the interface by hand. The potentials have no explicit long-range electrostatics. PET-MAD's energies favour large dipoles more than r²SCAN's do, so it probably exaggerates differences between layers. The slab's free faces can set its gap. The melt's height is fixed by an assumed volume for each oxide, which the added thickness mostly repeats.", "note": "This is one small glass. Its step scatters from glass to glass by 0.6 to 1.2 V, depending on the layer, so only the mean of many is a prediction. A state's shares are as the DFT code divides it among the atoms, and another division would give other shares.", "zero_of_the_shifts": "The blank only adds HfO₂ to HfO₂, which should shift nothing, yet its vacuum step lies 0.41 ± 0.05 V from that of the stack with no layer, for an unknown cause. So the zero of these shifts is unsure by about that much, and those from the blank were mostly more negative than the measured ones.", "threshold_shift_of_all_cells_V": {"mean": -2.973, "standard_error": 0.124, "cells": 98, "mean_from_the_stack_with_no_layer": -2.576}, "r2SCAN": {"vacuum_step_hafnia_less_silica_eV": 2.679, "slab_gap_eV": 1.432, "highest_filled_state_shares": {"O": 0.95, "Si": 0.0, "Hf": 0.04, "Rb": 0.0}, "lowest_empty_state_shares": {"O": 0.65, "Si": 0.22, "Hf": 0.0, "Rb": 0.12}, "threshold_shift_V": -4.662, "largest_force_left_eV_per_angstrom": 0.442, "dopants": {"Rb": {"effective_coordination_number": 4.34, "oxygen_bond_angstrom": 2.821, "share_of_its_oxygens_on_Si": 0.58, "share_of_its_oxygens_on_Hf": 0.5}}, "Si_O_Si_bridges": 44, "oxygens_on_one_Si": 8, "O_O_bonds": 0}, "structure_from_the_learned_potentials": {"cell_angstrom": [10.5, 10.5, 31.0], "elements": "O Si O O O O O O O O O O O Si Si Si O O Si Si O O O O Si Si O Si Si O Si O Si O O O O Si O Si Si O O O Si O O O O O Si O O O O O O O Si O Si O Si O O Si Si Si Si O O O Hf O O Hf Hf O O O O O O O O O O O O Hf O O O Hf O Hf O O O O O O Hf O Hf O O Hf Hf Hf O O Hf O O O Hf Hf O O O O Hf O Hf Hf O Hf O Hf O Hf O O Hf Hf O O O Hf O O O Hf Rb Rb Rb Rb O Rb Rb Rb Rb O O Rb O O Rb O Rb Rb", "tags": "011001110001000011001101111100011001001110000010100101100001111000110011111211222221112122211112112122211122112122221122112121221122211222111212111111111111111111", "positions_angstrom": [[9.02, 7.674, 6.132], [7.891, 8.266, 12.31], [4.837, 6.125, 12.904], [6.569, 7.898, 8.742], [5.704, 0.952, 7.784], [3.058, 6.119, 10.931], [9.057, 8.721, 13.253], [2.594, 1.828, 9.584], [7.184, 9.766, 6.194], [5.627, 4.313, 5.566], [6.888, 3.154, 7.451], [1.367, 3.414, 11.332], [9.786, 10.264, 6.092], [10.114, 6.482, 6.47], [3.222, 9.884, 6.412], [6.782, 3.162, 5.822], [5.007, 1.5, 15.453], [4.01, 8.284, 11.601], [4.653, 4.762, 6.832], [9.652, 3.538, 6.107], [5.576, 6.291, 10.412], [0.687, 5.952, 10.487], [3.261, 10.345, 7.964], [6.028, 2.795, 9.773], [6.388, 5.501, 13.166], [2.082, 5.954, 9.658], [2.089, 9.855, 10.275], [5.152, 1.064, 17.003], [9.175, 4.836, 8.729], [6.327, 1.685, 5.332], [5.993, 0.391, 6.26], [6.945, 10.273, 9.976], [3.214, 9.721, 11.511], [0.166, 2.249, 5.965], [3.303, 5.57, 6.407], [10.152, 4.824, 12.756], [5.41, 5.811, 7.798], [2.508, 6.942, 6.824], [4.502, 0.13, 11.04], [5.655, 2.995, 11.334], [7.653, 8.891, 9.409], [2.224, 7.022, 8.417], [3.272, 8.268, 6.332], [9.987, 6.098, 8.062], [8.67, 9.215, 6.623], [1.891, 0.118, 5.791], [8.354, 8.244, 10.709], [4.352, 3.371, 7.668], [6.307, 1.591, 11.957], [10.084, 5.055, 5.66], [0.534, 0.724, 6.494], [9.597, 4.102, 10.119], [1.067, 7.062, 6.113], [2.522, 10.093, 12.871], [6.389, 4.188, 12.098], [8.748, 9.251, 8.244], [8.274, 3.358, 5.251], [9.363, 3.619, 7.69], [5.638, 2.512, 8.257], [4.015, 3.212, 11.295], [6.084, 0.064, 11.351], [7.28, 6.8, 12.65], [0.143, 4.589, 11.312], [4.597, 10.316, 5.692], [0.81, 0.624, 8.124], [6.348, 6.304, 8.998], [2.65, 3.238, 10.343], [4.429, 6.734, 11.463], [2.168, 0.381, 9.014], [7.698, 5.417, 8.993], [6.628, 9.421, 12.375], [2.457, 4.418, 9.218], [3.65, 7.458, 20.635], [7.181, 8.826, 22.111], [7.117, 8.321, 18.24], [1.948, 0.805, 25.317], [1.772, 0.022, 21.694], [0.168, 4.185, 21.911], [3.697, 7.204, 25.748], [3.697, 10.011, 25.689], [7.196, 10.013, 25.697], [7.199, 1.954, 25.747], [3.698, 4.761, 25.694], [5.454, 3.527, 20.046], [7.159, 3.581, 22.119], [8.382, 3.738, 19.878], [8.938, 4.808, 23.741], [3.183, 8.007, 18.724], [8.947, 7.529, 23.933], [8.947, 0.807, 25.319], [5.446, 10.056, 23.735], [5.578, 0.962, 20.018], [3.728, 0.92, 21.836], [5.421, 10.248, 21.639], [2.224, 0.647, 19.839], [1.948, 6.056, 25.321], [0.274, 9.058, 22.013], [8.836, 6.384, 20.094], [8.937, 10.057, 23.735], [8.55, 1.045, 19.764], [7.196, 4.764, 25.702], [5.447, 4.808, 23.74], [5.449, 0.806, 25.32], [1.933, 6.357, 20.418], [5.428, 4.905, 21.575], [3.525, 8.892, 22.04], [3.698, 1.952, 25.747], [0.199, 3.392, 24.221], [7.094, 2.283, 20.503], [2.113, 4.742, 21.538], [1.945, 4.803, 23.738], [7.075, 6.102, 21.852], [3.7, 8.642, 24.218], [1.949, 2.277, 23.929], [5.448, 7.529, 23.935], [1.945, 10.052, 23.734], [5.056, 8.26, 18.022], [8.778, 4.907, 21.428], [0.196, 10.011, 25.686], [0.199, 7.204, 25.747], [0.116, 1.102, 21.696], [7.215, 0.879, 21.987], [0.198, 8.641, 24.217], [2.432, 3.603, 19.899], [7.198, 3.397, 24.224], [9.028, 10.352, 21.613], [7.199, 7.205, 25.749], [3.699, 3.393, 24.221], [4.72, 9.956, 17.063], [8.057, 10.19, 18.329], [0.2, 1.952, 25.746], [8.946, 6.058, 25.324], [5.45, 2.279, 23.935], [5.351, 6.365, 19.88], [7.24, 7.613, 20.448], [5.449, 6.057, 25.325], [8.948, 2.281, 23.933], [0.197, 4.762, 25.692], [9.527, 10.026, 17.162], [3.767, 2.084, 20.079], [3.766, 3.522, 22.095], [1.948, 7.526, 23.931], [3.815, 6.02, 22.028], [7.197, 8.646, 24.221], [7.432, 2.35, 14.851], [6.7, 4.817, 17.827], [0.272, 7.808, 19.046], [4.666, 8.87, 14.56], [5.384, 8.805, 20.207], [7.977, 7.432, 15.764], [8.963, 1.533, 9.416], [10.472, 0.466, 13.085], [0.154, 2.472, 19.137], [8.674, 9.108, 20.052], [4.124, 1.924, 17.954], [1.969, 10.28, 17.419], [5.077, 6.998, 16.612], [6.763, 1.063, 17.421], [3.188, 5.207, 17.867], [6.767, 5.028, 14.594], [3.182, 2.455, 13.976], [0.889, 7.249, 13.097]]}, "structure_after_r2SCAN": {"cell_angstrom": [10.5, 10.5, 31.0], "elements": "O Si O O O O O O O O O O O Si Si Si O O Si Si O O O O Si Si O Si Si O Si O Si O O O O Si O Si Si O O O Si O O O O O Si O O O O O O O Si O Si O Si O O Si Si Si Si O O O Hf O O Hf Hf O O O O O O O O O O O O Hf O O O Hf O Hf O O O O O O Hf O Hf O O Hf Hf Hf O O Hf O O O Hf Hf O O O O Hf O Hf Hf O Hf O Hf O Hf O O Hf Hf O O O Hf O O O Hf Rb Rb Rb Rb O Rb Rb Rb Rb O O Rb O O Rb O Rb Rb", "tags": "011001110001000011001101111100011001001110000010100101100001111000110011111211222221112122211112112122211122112122221122112121221122211222111212111111111111111111", "positions_angstrom": [[9.02, 7.674, 6.132], [7.843, 8.344, 12.301], [4.82, 6.238, 12.848], [6.569, 7.898, 8.742], [5.704, 0.952, 7.784], [2.976, 6.188, 11.008], [8.952, 8.794, 13.312], [2.563, 1.833, 9.619], [7.184, 9.766, 6.194], [5.627, 4.313, 5.566], [6.888, 3.154, 7.451], [1.301, 3.443, 11.324], [9.786, 10.264, 6.092], [10.114, 6.482, 6.47], [3.222, 9.884, 6.412], [6.782, 3.162, 5.822], [4.673, 2.221, 15.365], [4.154, 8.344, 11.265], [4.653, 4.762, 6.832], [9.652, 3.538, 6.107], [5.514, 6.195, 10.355], [0.652, 5.953, 10.413], [3.261, 10.345, 7.964], [5.912, 2.854, 9.787], [6.351, 5.612, 13.133], [2.089, 5.961, 9.679], [2.062, 9.84, 10.229], [4.592, 1.94, 16.972], [9.175, 4.836, 8.729], [6.327, 1.685, 5.332], [5.993, 0.391, 6.26], [6.879, 10.323, 9.943], [3.176, 9.663, 11.471], [0.166, 2.249, 5.965], [3.303, 5.57, 6.407], [10.117, 4.966, 12.728], [5.41, 5.811, 7.798], [2.508, 6.942, 6.824], [4.412, 0.235, 11.149], [5.6, 3.026, 11.38], [7.622, 8.945, 9.404], [2.224, 7.022, 8.417], [3.272, 8.268, 6.332], [9.987, 6.098, 8.062], [8.67, 9.215, 6.623], [1.891, 0.118, 5.791], [8.364, 8.367, 10.712], [4.352, 3.371, 7.668], [6.319, 1.628, 11.929], [10.084, 5.055, 5.66], [0.534, 0.724, 6.494], [9.566, 4.098, 10.125], [1.067, 7.062, 6.113], [2.398, 9.723, 12.829], [6.338, 4.228, 12.148], [8.748, 9.251, 8.244], [8.274, 3.358, 5.251], [9.363, 3.619, 7.69], [5.638, 2.512, 8.257], [3.96, 3.233, 11.402], [6.019, 0.112, 11.335], [7.278, 6.828, 12.51], [0.111, 4.638, 11.301], [4.597, 10.316, 5.692], [0.81, 0.624, 8.124], [6.348, 6.304, 8.998], [2.63, 3.236, 10.417], [4.415, 6.776, 11.388], [2.168, 0.381, 9.014], [7.698, 5.417, 8.993], [6.576, 9.467, 12.344], [2.533, 4.434, 9.28], [3.016, 8.354, 20.526], [6.524, 9.683, 22.02], [6.506, 9.223, 18.077], [1.286, 1.646, 25.253], [1.1, 0.913, 21.677], [-0.491, 5.103, 21.783], [3.035, 8.045, 25.684], [3.035, 10.852, 25.625], [6.534, 10.854, 25.633], [6.537, 2.795, 25.683], [3.036, 5.602, 25.63], [4.799, 4.424, 19.994], [6.504, 4.44, 22.043], [7.711, 4.61, 19.806], [8.276, 5.649, 23.677], [2.546, 8.868, 18.578], [8.284, 8.37, 23.869], [8.285, 1.648, 25.255], [4.784, 10.897, 23.671], [4.855, 1.878, 20.001], [3.066, 1.804, 21.869], [4.763, 11.099, 21.586], [1.594, 1.616, 19.839], [1.286, 6.897, 25.257], [-0.383, 9.934, 21.903], [8.206, 7.27, 20.032], [8.275, 10.898, 23.671], [7.921, 1.901, 19.688], [6.534, 5.605, 25.638], [4.785, 5.649, 23.676], [4.787, 1.647, 25.256], [1.277, 7.286, 20.366], [4.792, 5.756, 21.546], [2.886, 9.766, 21.937], [3.035, 2.793, 25.683], [-0.464, 4.233, 24.157], [6.446, 3.124, 20.436], [1.441, 5.671, 21.477], [1.283, 5.644, 23.674], [6.39, 6.984, 21.737], [3.038, 9.483, 24.154], [1.286, 3.118, 23.865], [4.786, 8.37, 23.871], [1.283, 10.893, 23.67], [4.45, 9.01, 17.931], [8.116, 5.781, 21.356], [-0.467, 10.852, 25.622], [-0.464, 8.045, 25.683], [-0.562, 1.983, 21.668], [6.562, 1.739, 21.907], [-0.464, 9.482, 24.153], [1.774, 4.536, 19.85], [6.536, 4.238, 24.16], [8.379, 11.202, 21.564], [6.537, 8.046, 25.685], [3.036, 4.234, 24.157], [4.155, 10.836, 17.109], [7.461, 11.05, 18.245], [-0.463, 2.794, 25.682], [8.284, 6.899, 25.26], [4.788, 3.12, 23.871], [4.723, 7.311, 19.622], [6.593, 8.484, 20.356], [4.787, 6.898, 25.261], [8.286, 3.122, 23.869], [-0.466, 5.603, 25.628], [8.838, 10.99, 16.887], [3.111, 3.024, 20.204], [3.1, 4.384, 22.006], [1.286, 8.367, 23.867], [3.211, 6.914, 21.89], [6.535, 9.487, 24.157], [7.317, 2.683, 15.144], [5.981, 5.401, 17.799], [-0.347, 8.721, 19.031], [4.542, 10.061, 14.592], [4.751, 9.709, 20.088], [7.299, 7.898, 15.868], [9.477, 1.314, 10.402], [10.246, 0.247, 14.645], [-0.482, 3.388, 19.175], [8.025, 9.977, 19.949], [3.531, 2.916, 17.742], [1.5, 11.274, 17.493], [4.509, 7.827, 16.407], [6.171, 1.994, 17.498], [2.585, 6.026, 17.9], [6.587, 5.269, 14.628], [3.434, 4.386, 14.748], [0.819, 7.435, 13.071]]}, "run_times": ["melt and quench of 2 cells with the learned potential PET-MAD, 64 runs (162 atoms): 3,650 to 7,437 s each on 4 vCPUs (AMD EPYC).", "r²SCAN relaxation, 106 runs (162 atoms): 187 to 972 s each on 16 vCPUs (AMD EPYC, Intel Xeon).", "HSE06 single point, 4 runs (162 atoms): 448 to 1,031 s each on 16 vCPUs (AMD EPYC, Intel Xeon).", "r²SCAN relaxation (162 atoms): 435 s on 16 vCPUs (AMD EPYC)."]}